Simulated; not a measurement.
{"film": "amorphous In–Ga–Zn oxide (In:Ga:Zn = 1:1:2)", "defect": "one added H", "method": "Plane-wave PAW DFT in VASP 6.6.1, with the potentials In_d, Ga_d_GW, Zn, O and H, at 450 eV, in a periodic amorphous cell of about 72 metal atoms, made self-consistent at the one k-point (¼, ¼, ¼). Each run begins with a rough one in PBEsol, which in a charged cell gives a BRMIX warning, as it starts from neutral atoms. Every run is a single point at a structure that r²SCAN relaxed in our DFT code, in a cell that a learned potential had quenched. A defect's structure is a minimum from a search about one site. It needn't be the lowest there, nor its charge the stable one. The cell has one defect for about 100 O, and a uniform background cancels any charge. Its O are matched to the perfect film's by the least movement, which also names any vacant site, and a distance from the defect is from the nearest of that site and its H. r²SCAN and LAK are meta-GGAs, and HSE06 is a screened hybrid. A quadrupole coupling, as NMR sees it, is C_Q = eQV_zz/h, where V_zz is the largest principal value in size of the electric field gradient at the nucleus, with the atoms at rest and no spin. η is that tensor's asymmetry, from 0 to 1, and near 1 the sign of C_Q means little. Q is 2.85783 for ²H, −25.58 for ¹⁷O, 772 for ¹¹⁵In, 107 for ⁷¹Ga and 122 for ⁶⁷Zn, in mb (Pyykkö, Mol. Phys. 116, 1328, 2018), the last good to 8%. The cores are frozen, so their polarisation is left out. The atoms described are any H, any hydroxyl's O, the nearest metal to any H on metal and, where electrons are trapped, the nearby metal or pair of metals whose spheres gain most s electrons in r²SCAN. Beside an H, those must also match the metals that hold the electrons in our DFT code. If that leaves no O or no metal, the most changed one is added, which is that within 4 Å whose 1s level the defect moves most, up or down. In, Ga and Zn count as bonded to O within 2.65, 2.35 and 2.5 Å, and to H within 2.45, 2.2 and 2.25, and H to O within 1.3.", "film's_making": "The film is modelled by 8 cubic, periodic and stoichiometric cells of 162 atoms, with no surface and no hydrogen of their own. A learned potential cooled each from a melt, at 30 K/ps from 1,900 to 700 K, at no pressure. Most compositions were cooled more slowly, but those like this one then tend to crystallise. r²SCAN relaxed the cells to zero pressure, though a cube keeps a shear stress of about 1 GPa, and aged them: it put a vacancy (neutral, and +2) or a proton at each O, or a hydride beside each metal atom, relaxed, undid that and relaxed again, and kept any form that was over 0.04 eV lower with no O–O or metal–metal bond. A wider search can still find lower ones. A sputtered or ALD film isn't made so, and its structure may differ.", "known_errors": "Against PySCF's r²SCAN with all electrons in 11 small molecules, the gradients at In, Ga and Zn were on average 10 to 12% too small with the usual potentials, and 2 to 4% with semicore ones, which free the next s and p shells. With either they were about 4% too small at O, and 3% too large at H. In four cells of amorphous InGaZnO₄, semicore potentials raised In's by 10%, Ga's by 9% and Zn's by 4%. No value here is corrected for that. In five defects' cells with the usual potentials, a cutoff of 600 eV or four k-points moved an element's in r²SCAN by under 1% on average. No larger cell was tried, and no second code has repeated a film.", "lab_check": "Against seven measured couplings of Zn, Ga and O in crystalline oxides and hydroxides, r²SCAN's median miss was 20%, which misses our bar of 15%, LAK's 20% and HSE06's 18%. r²SCAN's were 20 to 26% too small at three Ga, 43% at the one Zn, and up to 17% too large at three O. With semicore potentials, which we tried afterwards, its median miss was 18%. We found none at In or H, or in a film.", "series": "Quadrupole couplings: added H atoms in amorphous In–Ga–Zn oxide (In:Ga:Zn = 1:1:2)", "cell": {"name": "cell 1, site 73", "atoms_with_no_defect": "In18 Ga18 Zn36 O90", "side_Å": 12.81, "film's_density_g/cm³": 5.67}, "charge": "−1", "hydrogen_is": "a hydroxyl", "atoms_within_4_Å_of_the_defect_or_described_below,_by_their_numbers_in_this_cell,_xyz_in_Å": "H 162: 0.00 0.00 0.00; O 160: 0.02 0.35 0.91; O 151: 1.41 -1.59 -0.30; Zn 65: 0.72 -1.62 1.51; Zn 59: 1.17 1.99 0.64; In 16: -2.15 0.68 1.19; O 73: -2.16 -1.35 0.52; O 134: -2.05 1.40 -0.90; O 83: 1.85 1.65 -1.14; Zn 47: 2.64 -0.14 -0.76; Zn 55: -1.69 0.53 -2.50; O 159: -0.25 3.31 0.81; Ga 24: 1.55 -3.04 -1.38; Zn 49: -1.38 3.32 -0.82; O 101: -1.60 1.94 2.80; O 157: -2.19 -1.38 -2.74; O 143: -0.48 -3.17 2.02; In 15: 1.26 -0.56 -3.57; In 7: 2.35 -0.28 3.08; O 131: -0.27 0.77 -3.80; In 11: -3.13 -2.12 -1.01; Zn 56: -2.24 -2.33 2.23; O 141: 3.88 -0.08 0.77; O 126: 0.67 -2.57 -2.97", "about_this_form": ["A wider search in r²SCAN has since found a lower form at this site and charge.", "Its H is bonded as at charge +1, and metals nearby trap the two further electrons. Except in Ga-rich films with no In, such forms nearly always lie over their site's form at +1 in HSE06, even with the Fermi level at the conduction edge."], "nuclei": [{"nucleus": "²H of atom 162", "is": "a hydroxyl's H", "neighbours_(and_how_many_O_each_metal_has)": "nearest O at 0.971 and 2.15 Å; its O has Zn at 2.03 Å (4 O), Zn at 2.17 Å (3 O), In at 2.22 Å (6 O)", "C_Q_MHz": {"r²SCAN": 0.286, "LAK": 0.286, "HSE06": 0.289}, "η": {"r²SCAN": 0.03, "LAK": 0.03, "HSE06": 0.03}}, {"nucleus": "¹⁷O of atom 160", "is": "a hydroxyl's O", "neighbours_(and_how_many_O_each_metal_has)": "Zn at 2.03 Å (4 O), Zn at 2.17 Å (3 O), In at 2.22 Å (6 O); H at 0.971 Å", "from_the_defect_Å": 0.97, "in_the_perfect_film": "Zn at 1.94 Å (4 O), Zn at 1.97 Å (4 O), In at 2.17 Å (6 O)", "moved_from_there_Å": 0.96, "in_the_perfect_film_in_r²SCAN": {"C_Q_MHz": 4.36, "η": 0.17}, "C_Q_MHz": {"r²SCAN": -5.83, "LAK": -6.26, "HSE06": -5.83}, "η": {"r²SCAN": 0.43, "LAK": 0.41, "HSE06": 0.44}}, {"nucleus": "¹¹⁵In of atom 7", "is": "a metal with a share of the trapped electrons", "neighbours": "O at 2.14, 2.14 and 2.29 Å; nearest metal Zn at 2.63 Å", "from_the_defect_Å": 3.89, "in_the_perfect_film": "O at 2.10, 2.13, 2.17, 2.32, 2.32 and 2.39 Å; nearest metal Zn at 3.06 Å", "moved_from_there_Å": 0.5, "s_electrons_gained_in_r²SCAN": 0.23, "in_the_perfect_film_in_r²SCAN": {"C_Q_MHz": -106, "η": 0.2}, "C_Q_MHz": {"r²SCAN": -282, "LAK": -295, "HSE06": -301}, "η": {"r²SCAN": 0.79, "LAK": 0.74, "HSE06": 0.77}}, {"nucleus": "⁶⁷Zn of atom 65", "is": "a metal with a share of the trapped electrons", "neighbours": "O at 1.94, 2.02 and 2.17 Å; nearest metal In at 2.63 Å", "from_the_defect_Å": 2.33, "in_the_perfect_film": "O at 1.91, 1.97, 2.02 and 2.10 Å; nearest metal Zn at 2.82 Å", "moved_from_there_Å": 0.72, "s_electrons_gained_in_r²SCAN": 0.06, "in_the_perfect_film_in_r²SCAN": {"C_Q_MHz": 23.5, "η": 0.43}, "C_Q_MHz": {"r²SCAN": 22.3, "LAK": 23.2, "HSE06": 23.1}, "η": {"r²SCAN": 0.42, "LAK": 0.37, "HSE06": 0.38}}], "other_atoms_within_4_Å": {"columns": "the atom (and its neighbours), its distance from the defect in Å, C_Q in MHz in the perfect film in r²SCAN, the same here in r²SCAN, LAK and HSE06, and η here in r²SCAN", "rows": ["O 151 (GaZn2) 2.15 4.63 3.98 3.58 4.22 0.48", "Zn 59 (4 O) 2.40 31.8 -16.4 -16.7 -16.9 0.69", "In 16 (6 O, was 5 O) 2.55 212 -128 -127 -133 0.73", "O 73 (In2Zn, was In2Zn2) 2.60 -4.02 3.79 -3.44 -4.08 0.99", "O 134 (InZn3) 2.65 -3.15 -2.42 -2.29 -2.51 0.20", "O 83 (GaZn2) 2.73 4.09 -4.15 -3.92 -4.33 0.70", "Zn 47 (4 O) 2.75 18.0 16.4 16.5 16.5 0.41", "Zn 55 (4 O) 3.06 28.7 27.5 28.0 -28.6 0.99", "O 159 (GaZn3) 3.42 2.41 2.15 2.12 2.17 0.87", "Ga 24 (4 O) 3.68 19.8 18.4 18.4 19.2 0.84", "Zn 49 (4 O) 3.69 15.6 13.5 13.8 13.9 0.71", "O 101 (InGaZn) 3.76 3.03 3.64 3.31 3.88 0.58", "O 157 (In2Zn2) 3.77 -1.23 -1.83 -1.72 -1.88 0.67", "O 143 (InZn3) 3.79 -1.46 1.63 1.59 1.68 0.52", "In 15 (4 O) 3.83 -268 -320 -316 -344 0.99", "O 131 (In3Zn) 3.89 -2.80 -2.83 -2.61 -3.06 0.36", "In 11 (5 O) 3.92 -177 -211 210 224 1.00", "Zn 56 (4 O) 3.92 26.5 -16.9 -17.2 -17.7 0.90", "O 141 (Ga2Zn, was InGa2Zn) 3.96 -2.55 4.69 4.53 4.86 0.67", "O 126 (InGaZn2, was InGaZn) 3.98 -2.54 2.31 2.15 2.45 0.46"]}, "run_times": ["r²SCAN ground state, with core levels and field gradients, in VASP, 2 runs (162 to 163 atoms): 581 to 710 s each on 16 vCPUs (AMD EPYC, Intel Xeon).", "LAK ground state, with core levels and field gradients, in VASP (163 atoms): 787 s on 16 vCPUs (Intel Xeon).", "HSE06 ground state, with core levels and field gradients, in VASP (163 atoms): 4,293 s on 16 vCPUs (AMD EPYC)."]}